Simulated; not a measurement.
{"formula": "C6H8N12Zn", "space_group": "P-1", "property": "Bader charges", "method": {"name": "r²SCAN+rVV10, with Bader's analysis of the density", "program": "our DFT code", "known_error": "In our tests on over 100 crystals, our DFT code's and VASP's mean charges of an element differed by 0.01 e in the median, and by about 0.3 e at most, in perchlorates, where our DFT code's match a calculation with all the electrons."}, "notes": ["Sites are numbered by element in the order of the structure's list, and are given only where an element's atoms differ by 0.05 e or more.", "A Bader charge is not an oxidation state: in a salt it's usually smaller, and in an alloy it also counts how the atoms share the space.", "Our own script averages the atoms' charges, and gives any maximum of the density on a bond between two like atoms of a non-metal or metalloid to those atoms.", "The remaining notes are on the crystal's structure and ground state.", "r²SCAN makes azides too stable beside N₂. So an azide can seem stable though the real one would release energy by giving off N₂.", "The gap in r²SCAN+rVV10 is typically 20 to 30% too narrow, by our tests."], "structure": {"cell": {"a": 7.409, "b": 8.668, "c": 9.146, "alpha": 95.71, "beta": 104.56, "gamma": 101.75}, "sites": [["Zn", "2i", 0.1441, 0.1675, 0.4623], ["C", "2i", 0.141, 0.9009, 0.2171], ["C", "2i", 0.1478, 0.7345, 0.979], ["C", "2i", 0.2505, 0.1272, 0.1621], ["C", "2i", 0.3391, 0.7054, 0.9657], ["C", "2i", 0.4065, 0.2005, 0.7844], ["C", "2i", 0.4588, 0.4143, 0.6907], ["N", "2i", 0.0088, 0.4347, 0.7033], ["N", "2i", 0.0761, 0.4724, 0.3413], ["N", "2i", 0.1324, 0.9144, 0.5518], ["N", "2i", 0.1666, 0.3789, 0.3813], ["N", "2i", 0.1875, 0.056, 0.2718], ["N", "2i", 0.1748, 0.8816, 0.081], ["N", "2i", 0.2506, 0.8362, 0.5675], ["N", "2i", 0.2454, 0.0249, 0.0436], ["N", "2i", 0.3495, 0.2621, 0.6583], ["N", "2i", 0.3686, 0.7663, 0.5828], ["N", "2i", 0.4204, 0.5511, 0.1713], ["N", "2i", 0.4573, 0.6883, 0.1127], ["H", "2i", 0.0595, 0.7432, 0.8666], ["H", "2i", 0.0841, 0.8024, 0.2697], ["H", "2i", 0.0714, 0.6386, 0.0253], ["H", "2i", 0.2984, 0.2549, 0.171], ["H", "2i", 0.3129, 0.5965, 0.8853], ["H", "2i", 0.3499, 0.0827, 0.8055], ["H", "2i", 0.4183, 0.8051, 0.926], ["H", "2i", 0.4448, 0.499, 0.6124]], "relaxed_in": "r²SCAN+rVV10", "starting_structure": "a measured one from the Crystallography Open Database"}, "values": {"mean_charges_e": {"Zn": 1.32, "C": 0.84, "N": -0.62, "H": 0.14}, "charges_of_unlike_sites_e": {"C1": 1.07, "C2": 0.36, "C3": 1.07, "C4": 0.36, "C5": 1.09, "C6": 1.08, "N1": -0.19, "N2": -0.22, "N3": -0.45, "N4": -0.38, "N5": -1.32, "N6": -0.91, "N7": -0.22, "N8": -0.76, "N9": -1.32, "N10": -0.06, "N11": -0.74, "N12": -0.91, "H1": 0.1, "H2": 0.23, "H3": 0.09, "H4": 0.17, "H5": 0.12, "H6": 0.18, "H7": 0.08, "H8": 0.18}, "mean_basin_volumes_Å3": {"Zn": 10.6, "C": 8.4, "N": 13.8, "H": 5.4}}, "ground_state": {"method": "r²SCAN+rVV10", "program": "our DFT code", "energy_above_hull_meV_per_atom": 282, "magnetic_order": "none"}, "run_times": {"this_property": ["Our DFT code, r²SCAN+rVV10 single point with Bader charges (54 atoms, 80 k-points): 50 s on 16 vCPUs (Intel Xeon)."]}}